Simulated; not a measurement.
{"formula": "La2Au3ZnSi4", "space_group": "P-4m2", "property": "electric field gradients and quadrupole couplings", "method": {"name": "r²SCAN", "program": "dft", "known_error": "These runs use's own PAW data, which differ from the ground state's."}, "notes": ["The gradients are for atoms at rest. Vzz is the tensor's principal value of largest size. A coupling is the size of eQVzz/h, for the isotope's tabulated quadrupole moment Q (Stone, IAEA, INDC(NDS)-0833, 2021). A site's number counts its element's sites in the structure's order.", "Spin–orbit coupling is left out, which can move the gradients at and beside Au. In our tests it moved some heavy elements' by next to nothing, and Bi's in Bi₂Se₃ by over half."], "caution": "Some of these results are doubtful; see the notes after them.", "structure": {"cell": {"a": 4.374, "c": 10.181}, "sites": [["La", "2g", 0, 0.5, 0.2496], ["Au", "1a", 0, 0, 0], ["Au", "2g", 0, 0.5, 0.6237], ["Zn", "1b", 0.5, 0.5, 0], ["Si", "1c", 0.5, 0.5, 0.5], ["Si", "1d", 0, 0, 0.5], ["Si", "2g", 0, 0.5, 0.8679]], "relaxed_in": "r²SCAN", "starting_structure": "a calculated one from the Alexandria database"}, "values": {"sites": {"La": {"Vzz_1e21_V_per_m2": 4.87, "asymmetry": 0.37, "isotope": "139La", "quadrupole_coupling_size_MHz": 24.3, "highest_NQR_line_MHz": 5.13}, "Au1": {"Vzz_1e21_V_per_m2": -14.4, "asymmetry": 0.0, "Vzz_axis": "along c", "isotope": "197Au", "quadrupole_coupling_size_MHz": 190, "highest_NQR_line_MHz": 95.0}, "Au2": {"Vzz_1e21_V_per_m2": -3.39, "asymmetry": 0.63, "Vzz_axis": "along c (towards a neighbouring Si)", "isotope": "197Au", "quadrupole_coupling_size_MHz": 44.8, "highest_NQR_line_MHz": 23.8}, "Zn": {"Vzz_1e21_V_per_m2": -4.19, "asymmetry": 0.0, "isotope": "67Zn", "quadrupole_coupling_size_MHz": 12.4, "highest_NQR_line_MHz": 3.71}, "Si1": {"Vzz_1e21_V_per_m2": -3.83, "asymmetry": 0.0}, "Si2": {"Vzz_1e21_V_per_m2": -3.79, "asymmetry": 0.0}, "Si3": {"Vzz_1e21_V_per_m2": 0.28, "asymmetry": 0.43}}}, "ground_state": {"method": "r²SCAN", "program": "dft", "energy_above_hull_meV_per_atom": 15, "magnetic_order": "none"}, "notes_on_the_results": {"notes": ["At Au2, a coarser mesh of k-points changes the gradient by 6%.", "By Löwdin's projections in the DFT code, Au1's d orbitals hold 9.55 electrons, and dxy + dx²−y² − (dxz + dyz)/2 − dz² is +0.02, with z along the axis of Vzz; Au2's d orbitals hold 9.46 electrons, and dxy + dx²−y² − (dxz + dyz)/2 − dz² is 0.00, with z along the axis of Vzz. These counts move charge from anions to cations, so they compare only between sites with like neighbours, and to about 0.03 electron. A positive imbalance makes Vzz more positive, but uneven p orbitals, which aren't counted, often outweigh it.", "The gradient at Au1 and Au2 is less sure than the known error says. Those of linear gold(I) were 11 to 38% too small, and those of square-planar gold(III) up to 1.9 mm/s off, most of all where the measured one is near zero.", "At La, Zn, Si1, Si2 and Si3, a coarser mesh of k-points may change the gradient by up to a quarter, or by 0.04 × 10²¹ V/m² where it is small."]}, "run_times": {"this_property": ["r²SCAN single point with electric field gradients (10 atoms, 2,028 k-points): 2.8 min on 4 vCPUs (Intel Xeon).", "r²SCAN single point with electric field gradients on a coarser k-mesh as a check (10 atoms, 968 k-points): 80 s on 4 vCPUs (Intel Xeon).", "r²SCAN single point (10 atoms, 432 k-points): 36 s on 4 vCPUs (AMD EPYC).", "Together these used 19 vCPU-minutes."]}}